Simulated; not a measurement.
{"formula": "Na2CePaS4", "space_group": "P2/m", "property": "magnetic ground state among collinear orders", "method": {"name": "r²SCAN", "program": "dft", "known_error": "On compounds of Ce, Yb and the actinides in our tests, it told rightly whether a magnet has a net moment or is an antiferromagnet in 29 of 41, and gave moments to 30 of 43 that have no magnetic order. Its competing phases and elements may have used any of our builds. Put on one zero, their energies agreed within 0.13 meV per atom in nine of ten, but about one magnetic run in fifty ended in another state."}, "notes": ["The moments are spins alone, and a site's is that within a sphere whose radius is about 0.4 of its atom's shortest bond.", "The values with spin–orbit coupling rest on a further run, with no atom moved and the spins started along c. All the others leave it out. A small change in Ce's spin doesn't show that the coupling matters little.", "Few compounds of Pa have been made, so a missing competing phase is likelier than usual.", "r²SCAN leaves the 4f electron of trivalent Ce at the Fermi level, which can make an insulator a metal. A partly filled 4f shell has several states in r²SCAN, and a calculation can end in one that is up to 0.1 eV per atom above the lowest.", "A partly filled 5f shell has several states in r²SCAN, and a calculation can end in one that is up to 0.1 eV per atom above the lowest, with another gap and another ranking of the magnetic orders.", "The moments on protactinium are the spins alone, without the orbital moment, which opposes the spin and is usually as large or larger. The real moments on protactinium, and their order, may be quite different, or they may vanish.", "r²SCAN puts the filled 5f levels of protactinium too high and the empty ones too low, which can close a gap.", "r²SCAN can give a metal moments that are too large, or that the real one lacks, and can choose the wrong order.", "The moment on Ce is the spin alone, without the orbital moment, which opposes the spin and is usually larger."], "caution": "Some of these results are doubtful; see the notes after them.", "structure": {"cell": {"a": 7.122, "b": 4.059, "c": 7.082, "beta": 109.43}, "sites": [["Na", "1a", 0, 0, 0], ["Na", "1e", 0.5, 0.5, 0], ["Ce", "1f", 0, 0.5, 0.5], ["Pa", "1g", 0.5, 0, 0.5], ["S", "2m", 0.2547, 0, 0.7378], ["S", "2n", 0.2611, 0.5, 0.2645]], "relaxed_in": "r²SCAN", "starting_structure": "a calculated one from the Alexandria database"}, "values": {"magnetic_order": "antiferromagnetic", "kind_of_order_is_decided_in_this_method": false, "net_moment_μB_per_formula_unit": 0.0, "site_moments_μB": {"Ce": [1.03, -1.03], "Pa": [1.24, -1.24]}, "with_spin_orbit": {"sizes_of_spin_moments_μB": {"Ce": 1.02, "Pa": 1.13}}, "without_it_on_the_same_k_points": {"sizes_of_spin_moments_μB": {"Ce": 1.03, "Pa": 1.24}}, "list_of_orders": [{"order": "the ground state's order (spins opposed in none of the Pa–Pa pairs at 4.06 Å, all at 7.09 Å, none of the Ce–Ce pairs at 4.06 Å and all at 7.09 Å)", "energy_meV_per_magnetic_atom": -1.8}, {"order": "spins opposed in none of the Pa–Pa pairs at 4.06 Å, half at 7.09 Å, none of the Ce–Ce pairs at 4.06 Å and half at 7.09 Å", "energy_meV_per_magnetic_atom": -1.5}, {"order": "spins opposed in none of the Pa–Pa pairs at 4.06 Å, all at 7.09 Å, all of the Ce–Ce pairs at 4.06 Å and all at 7.09 Å", "energy_meV_per_magnetic_atom": -1.0}, {"order": "parallel spins", "energy_meV_per_magnetic_atom": 0}, {"order": "Ce opposed to Pa", "energy_meV_per_magnetic_atom": 7.8}, {"order": "spins opposed in all of the Pa–Pa pairs at 4.06 Å, half at 7.09 Å, all of the Ce–Ce pairs at 4.06 Å and half at 7.09 Å", "energy_meV_per_magnetic_atom": 38}]}, "ground_state": {"method": "r²SCAN", "program": "dft", "energy_above_hull_meV_per_atom": 49}, "notes_on_the_results": {"notes": ["By their coarse meshes of k-points, the list's energies can be several meV off.", "The magnetic order is undecided, since the lowest states are too close to rank with confidence. One of them has a net moment of 3.0 μB per formula unit, and the values are for another. Pa spins are parallel out to 4.06 Å, and opposed in all of the Pa–Pa pairs at 7.08 Å and in all at 7.12 Å. Ce spins are parallel out to 4.06 Å, and opposed in all of the Ce–Ce pairs at 7.08 Å and in all at 7.12 Å. The spins form (1 0 −1) layers 2.9 Å apart, two up and two down.", "This is the lowest state found from 14 collinear starts. The list's distances and energies, per Ce or Pa atom, are from rougher runs with fewer k-points, on the structure relaxed from parallel spins. With the two compared states relaxed and with the full k-points, this state lies 3.3 meV per Ce or Pa atom below parallel spins. The list leaves out further states, from −0.7 up.", "Spin–orbit coupling takes the ground state's density of states at the Fermi level from 0.32 to 0.39 per eV per atom."]}}